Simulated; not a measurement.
{"formula": "Sr2NiWO6", "space_group": "I4/m", "property": "Bader charges", "method": {"name": "r²SCAN+U (U = 2.4 eV on Ni and 3 eV on W), with Bader's analysis of the density", "program": "our DFT code", "known_error": "In our tests on over 100 crystals, our DFT code's and VASP's mean charges of an element differed by 0.01 e in the median, and by about 0.3 e at most, in perchlorates, where our DFT code's match a calculation with all the electrons."}, "notes": ["A Bader charge is not an oxidation state: in a salt it's usually smaller, and in an alloy it also counts how the atoms share the space.", "Our own script averages the atoms' charges, and gives any maximum of the density on a bond between two like atoms of a non-metal or metalloid to those atoms.", "The values leave out spin–orbit coupling.", "The remaining notes are on the crystal's structure and ground state.", "In our tests on oxides of divalent Mn or Ni, the gap in r²SCAN with a U was mostly too narrow, by up to 1.8 eV.", "r²SCAN+U can choose the wrong magnetic order, or give one to a crystal that really has none."], "values": {"mean_charges_e": {"Sr": 1.64, "Ni": 1.38, "W": 3.16, "O": -1.31}, "mean_basin_volumes_Å3": {"Sr": 15.7, "Ni": 8.5, "W": 8.3, "O": 12.5}}, "structure": {"cell": {"a": 5.555, "c": 7.968}, "sites": [["Sr", "4d", 0, 0.5, 0.25], ["Ni", "2a", 0, 0, 0], ["W", "2b", 0, 0, 0.5], ["O", "4e", 0, 0, 0.2591], ["O", "8h", 0.222, 0.2962, 0]], "relaxed_in": "r²SCAN+U (U = 2.4 eV on Ni and 3 eV on W)", "starting_structure": "a measured one from the Crystallography Open Database"}, "ground_state": {"method": "r²SCAN+U", "program": "our DFT code", "energy_above_hull_meV_per_atom": 0, "magnetic_order": "antiferromagnetic"}, "run_times": {"this_property": ["Our DFT code, r²SCAN+U single point with Bader charges (20 atoms, 256 k-points, spin-polarised): 2.3 min on 16 vCPUs (AMD EPYC)."]}}